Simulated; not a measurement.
{"material": "amorphous Al₀.₆Ba₀.₄O₁.₃ on Si", "family": "amorphous insulators on silicon, germanium and other cubic channels", "design": {"channel": "Si", "host": "Al", "guest": "Ba", "share": 0.4, "nitrogen": 0}, "what": "one cell of amorphous Al₀.₆Ba₀.₄O₁.₃", "formula": "Al28Ba19O61", "method": "Quenched from the melt with the learned potential PET-MAD, which also gave the vibrations, and relaxed with its cell in r²SCAN (our DFT code). The gap with vibrations is from one snapshot, so its difference from the gap at rest is noisy. A gap is at Γ. It passes over one filled level for every 20 anions, and up to as many empty ones that are spread over fewer than ten atoms. Our DFT code is version 0.2.0, and VASP is version 6.6.1, in our patched build r10. PET-MAD gives forces in two ways, as the gradient of its energy and by a quicker direct prediction, which needn't agree with it. This cell was quenched with the gradient, and the glasses in the method's own check against measurements with the direct forces. The optical permittivity is from r²SCAN in VASP.", "check_against_measurements": {"summary": "This method failed its check, against internal photoemission from one group on 12 channels and photoemission from seven groups on silicon. Between channels, a change in the insulator's conduction edge over the channel's valence edge was 0.68 eV off (root mean square), where 0.5 was allowed and predicting no change gives 0.70. A change of insulator was 0.69 eV off for electrons, against 0.64, and 0.87 for holes, against 0.92. Without silica, both were about twice as far off as predicting no change. Against internal photoemission, the conduction edges of insulators other than silica lay 0.5 eV too low on silicon, on average, and 0.5 eV too high on germanium. Barriers for holes were 0.7 eV too high on average, and Al₂O₃'s and HfO₂'s on silicon 0.9 to 2.3 eV too high. Nine of the alloy channels weren't compared, SiGe among them. The channel's gap, which the barrier for electrons subtracts, is unchecked, as are the density, the permittivity and the bonds.", "properties": {}}, "caveats": ["By our own rule, a cell is partly crystallised if its cations' strongest Bragg peak is over half a perfect crystal's. Glassy ones have 0.15 to 0.4 of it, and some lie between.", "The hybrid's gaps of these glasses can miss those of real films by about 2 eV either way. Silica's is 9.9 eV against a measured 8.9 (Afanas'ev and Stesmans, 2000)."], "quench_ps": 13.8, "partly_crystallised": false, "density_g_cm3": 3.934, "optical_permittivity_zz": 2.855, "gap_ev": {"r2scan": 3.675, "hse06": 4.64, "dielectric_dependent_pbe0": 6.269, "dielectric_dependent_pbe0_with_vibrations": 6.109}, "cations": {"Al": {"anions_around": 4.071, "median_bond_angstrom": 1.77}, "Ba": {"anions_around": 5.316, "median_bond_angstrom": 2.699}}, "largest_force_left_ev_angstrom": 0.04, "structure_from_learned_potential": {"lattice_angstrom": [[12.298, 0.0, 0.0], [0.0, 12.298, 0.0], [0.0, 0.0, 12.298]], "sites_fractional": [["O", 0.2838, 0.5717, 0.2506], ["O", 0.7303, 0.5515, 0.7336], ["O", 0.4227, 0.8029, 0.9464], ["Ba", 0.3713, 0.4926, 0.7886], ["O", 0.6112, 0.0893, 0.4703], ["O", 0.4138, 0.004, 0.8948], ["Ba", 0.7439, 0.4017, 0.9194], ["Ba", 0.2212, 0.4552, 0.4178], ["Al", 0.4613, 0.0782, 0.4741], ["O", 0.1959, 0.2526, 0.5922], ["Al", 0.032, 0.1148, 0.8025], ["O", 0.8301, 0.7817, 0.9574], ["O", 0.3638, 0.1764, 0.5117], ["Ba", 0.0496, 0.6402, 0.2041], ["Ba", 0.2707, 0.4758, 0.0601], ["O", 0.3726, 0.4136, 0.5713], ["Al", 0.9394, 0.4389, 0.3609], ["Ba", 0.6455, 0.3751, 0.3179], ["O", 0.0275, 0.8583, 0.0381], ["O", 0.4303, 0.0462, 0.3409], ["Al", 0.6912, 0.0606, 0.3538], ["Al", 0.4964, 0.9267, 0.9886], ["Al", 0.4955, 0.9407, 0.2682], ["Ba", 0.5524, 0.1599, 0.7738], ["O", 0.6847, 0.3119, 0.708], ["O", 0.1766, 0.841, 0.2111], ["Al", 0.1433, 0.9177, 0.0995], ["O", 0.3733, 0.2661, 0.7475], ["O", 0.465, 0.9434, 0.1278], ["O", 0.1116, 0.0553, 0.1156], ["Al", 0.9649, 0.7531, 0.9592], ["O", 0.1208, 0.0029, 0.7783], ["O", 0.6381, 0.9514, 0.2837], ["O", 0.4713, 0.9912, 0.5869], ["Ba", 0.8433, 0.871, 0.531], ["O", 0.9598, 0.2355, 0.0455], ["Al", 0.0311, 0.314, 0.1679], ["O", 0.0174, 0.6248, 0.9886], ["O", 0.6108, 0.4572, 0.5373], ["Al", 0.9829, 0.0934, 0.0636], ["O", 0.9879, 0.0408, 0.9239], ["O", 0.6058, 0.3942, 0.1181], ["O", 0.8228, 0.5249, 0.3764], ["Ba", 0.3637, 0.7522, 0.1539], ["Al", 0.0598, 0.2351, 0.3611], ["Al", 0.3367, 0.283, 0.6141], ["Al", 0.8542, 0.1215, 0.2552], ["O", 0.706, 0.0255, 0.6616], ["O", 0.8491, 0.4369, 0.6124], ["O", 0.8515, 0.8119, 0.7218], ["Ba", 0.4063, 0.7878, 0.5588], ["O", 0.3793, 0.2856, 0.0611], ["Al", 0.4172, 0.5298, 0.2918], ["Al", 0.1715, 0.914, 0.6738], ["O", 0.9645, 0.4182, 0.8824], ["O", 0.1386, 0.1288, 0.408], ["Ba", 0.6558, 0.7136, 0.8531], ["Ba", 0.8024, 0.2019, 0.573], ["O", 0.6333, 0.9212, 0.959], ["O", 0.8365, 0.0364, 0.3752], ["Ba", 0.3295, 0.21, 0.245], ["O", 0.0306, 0.5466, 0.4031], ["Al", 0.6117, 0.9726, 0.5736], ["Al", 0.5691, 0.5303, 0.0819], ["O", 0.4618, 0.6101, 0.6488], ["O", 0.8703, 0.0441, 0.1361], ["O", 0.1738, 0.5053, 0.8497], ["O", 0.2112, 0.9919, 0.5611], ["O", 0.9737, 0.6079, 0.7517], ["Ba", 0.796, 0.9693, 0.8381], ["O", 0.6688, 0.5963, 0.0121], ["Al", 0.9129, 0.6297, 0.428], ["Ba", 0.0838, 0.9217, 0.3766], ["O", 0.9791, 0.3223, 0.4405], ["O", 0.6346, 0.8428, 0.5256], ["Ba", 0.2893, 0.1684, 0.9189], ["O", 0.0699, 0.8243, 0.6229], ["O", 0.0378, 0.8013, 0.8418], ["O", 0.4492, 0.5814, 0.4231], ["Ba", 0.0353, 0.3562, 0.6751], ["Al", 0.8577, 0.5709, 0.6675], ["O", 0.8836, 0.6632, 0.5622], ["O", 0.2825, 0.8549, 0.7436], ["Al", 0.5062, 0.3391, 0.0263], ["O", 0.5147, 0.5884, 0.2022], ["Al", 0.0818, 0.9235, 0.9005], ["O", 0.7251, 0.1814, 0.2825], ["O", 0.9402, 0.1502, 0.706], ["O", 0.9554, 0.4231, 0.2201], ["O", 0.46, 0.8145, 0.3229], ["O", 0.4183, 0.3887, 0.3046], ["Al", 0.7031, 0.4364, 0.645], ["Al", 0.0398, 0.5433, 0.8721], ["Al", 0.3294, 0.8859, 0.8742], ["Al", 0.2197, 0.1279, 0.5242], ["O", 0.5803, 0.2691, 0.9318], ["Al", 0.9814, 0.7562, 0.7159], ["O", 0.9728, 0.1978, 0.2543], ["Ba", 0.7574, 0.8688, 0.1229], ["O", 0.1187, 0.3546, 0.058], ["O", 0.9272, 0.7498, 0.3518], ["O", 0.0956, 0.231, 0.8527], ["Ba", 0.6243, 0.7028, 0.373], ["Al", 0.0354, 0.3156, 0.9505], ["O", 0.2138, 0.915, 0.9661], ["Al", 0.4785, 0.5122, 0.5467], ["O", 0.4676, 0.4802, 0.9873], ["O", 0.1428, 0.3137, 0.2747]]}, "structure_after_r2scan": {"lattice_angstrom": [[12.409, -0.075, -0.183], [-0.075, 12.111, -0.028], [-0.183, -0.028, 12.196]], "sites_fractional": [["O", 0.2676, 0.5708, 0.2631], ["O", 0.7351, 0.5472, 0.7478], ["O", 0.4195, 0.7971, 0.9481], ["Ba", 0.3744, 0.4959, 0.791], ["O", 0.6138, 0.0939, 0.4631], ["O", 0.4129, 0.0015, 0.8934], ["Ba", 0.7647, 0.3754, 0.9285], ["Ba", 0.2089, 0.4481, 0.4252], ["Al", 0.4633, 0.0861, 0.4689], ["O", 0.1998, 0.2511, 0.593], ["Al", 0.0393, 0.1147, 0.7958], ["O", 0.8303, 0.7688, 0.9476], ["O", 0.3633, 0.1795, 0.508], ["Ba", 0.0458, 0.6363, 0.2065], ["Ba", 0.2796, 0.4846, 0.0595], ["O", 0.3689, 0.42, 0.577], ["Al", 0.9367, 0.4304, 0.3547], ["Ba", 0.6349, 0.3731, 0.3269], ["O", 0.0243, 0.8618, 0.0346], ["O", 0.4335, 0.0586, 0.3324], ["Al", 0.6889, 0.0618, 0.3444], ["Al", 0.4968, 0.9225, 0.9871], ["Al", 0.4914, 0.9462, 0.264], ["Ba", 0.5571, 0.1516, 0.7823], ["O", 0.6952, 0.3033, 0.7272], ["O", 0.1706, 0.8425, 0.2155], ["Al", 0.1386, 0.9214, 0.1029], ["O", 0.3833, 0.2652, 0.7482], ["O", 0.4606, 0.946, 0.1234], ["O", 0.1101, 0.0614, 0.1127], ["Al", 0.9659, 0.7511, 0.9546], ["O", 0.1261, 0.0007, 0.7754], ["O", 0.6333, 0.9465, 0.2798], ["O", 0.4756, 0.9993, 0.583], ["Ba", 0.8349, 0.8664, 0.521], ["O", 0.9632, 0.2402, 0.0362], ["Al", 0.0375, 0.311, 0.166], ["O", 0.0221, 0.624, 0.9878], ["O", 0.6055, 0.4442, 0.5533], ["Al", 0.9813, 0.0947, 0.0566], ["O", 0.9915, 0.0424, 0.9156], ["O", 0.6164, 0.4175, 0.1233], ["O", 0.8159, 0.506, 0.3698], ["Ba", 0.3512, 0.7563, 0.1534], ["Al", 0.0545, 0.2235, 0.3602], ["Al", 0.34, 0.2841, 0.6147], ["Al", 0.848, 0.1203, 0.2424], ["O", 0.706, 0.0291, 0.662], ["O", 0.8433, 0.4314, 0.618], ["O", 0.8653, 0.8208, 0.7111], ["Ba", 0.4125, 0.7897, 0.5578], ["O", 0.3907, 0.3087, 0.0542], ["Al", 0.4014, 0.5291, 0.3033], ["Al", 0.1774, 0.9097, 0.6729], ["O", 0.9751, 0.4168, 0.8774], ["O", 0.1291, 0.1162, 0.4132], ["Ba", 0.6372, 0.6999, 0.8715], ["Ba", 0.8014, 0.2024, 0.5718], ["O", 0.63, 0.9137, 0.952], ["O", 0.8317, 0.0369, 0.3651], ["Ba", 0.3228, 0.2123, 0.2307], ["O", 0.02, 0.5436, 0.4076], ["Al", 0.6131, 0.9772, 0.5687], ["Al", 0.5691, 0.554, 0.098], ["O", 0.4708, 0.6134, 0.6586], ["O", 0.865, 0.0461, 0.1199], ["O", 0.1799, 0.5084, 0.8542], ["O", 0.2217, 0.9872, 0.5619], ["O", 0.9784, 0.6074, 0.7458], ["Ba", 0.7982, 0.9608, 0.8379], ["O", 0.6509, 0.6667, 0.0817], ["Al", 0.8979, 0.6197, 0.4245], ["Ba", 0.0878, 0.905, 0.392], ["O", 0.9779, 0.3151, 0.4377], ["O", 0.6294, 0.8447, 0.5206], ["Ba", 0.2988, 0.1738, 0.9164], ["O", 0.0772, 0.8185, 0.6153], ["O", 0.0428, 0.7987, 0.8402], ["O", 0.4528, 0.584, 0.4301], ["Ba", 0.0371, 0.3575, 0.6683], ["Al", 0.8541, 0.569, 0.6708], ["O", 0.8671, 0.6558, 0.5577], ["O", 0.283, 0.8462, 0.7452], ["Al", 0.52, 0.3578, 0.0249], ["O", 0.4844, 0.5871, 0.2056], ["Al", 0.0844, 0.9246, 0.8992], ["O", 0.7205, 0.1819, 0.2685], ["O", 0.9509, 0.1541, 0.6954], ["O", 0.9656, 0.4242, 0.2145], ["O", 0.4474, 0.8232, 0.3237], ["O", 0.4059, 0.3862, 0.312], ["Al", 0.7028, 0.4289, 0.6602], ["Al", 0.0464, 0.5452, 0.8693], ["Al", 0.3261, 0.882, 0.8774], ["Al", 0.2221, 0.1252, 0.5233], ["O", 0.5903, 0.2725, 0.9422], ["Al", 0.9885, 0.757, 0.7101], ["O", 0.9679, 0.1963, 0.2466], ["Ba", 0.7583, 0.8508, 0.1223], ["O", 0.1323, 0.3493, 0.0617], ["O", 0.9088, 0.7407, 0.3461], ["O", 0.1065, 0.2311, 0.8498], ["Ba", 0.6151, 0.7121, 0.3522], ["Al", 0.0491, 0.3163, 0.9475], ["O", 0.2141, 0.9132, 0.971], ["Al", 0.4811, 0.5134, 0.5549], ["O", 0.4929, 0.5028, 0.9783], ["O", 0.142, 0.3029, 0.2798]]}, "run_times": ["r²SCAN and HSE06 on the channel's crystal in our DFT code (8 atoms): 26 s on 16 vCPUs (Intel Xeon).", "melt and quench of the insulator on the channel with PET-MAD, 10 runs (219 atoms): 889 to 1,910 s each on 16 vCPUs (AMD EPYC, Intel Xeon).", "r²SCAN relaxation of the stack in our DFT code, 10 runs (219 atoms): 110 to 265 s each on 16 vCPUs (AMD EPYC, Intel Xeon).", "melt, quench and vibrations of the glass with PET-MAD, on its energy's gradient, 6 runs (108 atoms): 2,644 to 2,872 s each on 4 vCPUs (AMD EPYC, Intel Xeon).", "r²SCAN relaxation of the glass in our DFT code, 6 runs (108 atoms): 185 to 765 s each on 16 vCPUs (AMD EPYC, Intel Xeon).", "levels of the glass in our DFT code, once with HSE06 and twice with dielectric-dependent PBE0, 6 runs (108 atoms): 205 to 358 s each on 16 vCPUs (AMD EPYC, Intel Xeon)."]}